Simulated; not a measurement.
{"molecule": "SiMe3(NHSiMe3)", "what": "The cross section and rate for the ionisation of hexamethyldisilazane (HMDS) by electrons, with its polarisability, in the gas", "formula": "C6H19NSi2", "ligands": {"Me": "methyl", "NHSiMe3": "trimethylsilylamido"}, "about": "Each species is calculated as one molecule in vacuum, in its lowest form found. Molecules are chosen to fill series, and some have never been made.", "series": ["The ions of SiMe3X, in the gas", "The ions of SiMeₙ(NHSiMe3), in the gas"], "method": {"structure": "The lowest form found of the neutral, a singlet, from starts that the learned potential OrbMol-v2 proposed. It was relaxed in ωB97X-D3(BJ), in PySCF.", "cross_section": "The binary-encounter-Bethe (BEB) model of Kim and Rudd (Phys. Rev. A 50, 3954), a formula with no fitted constant, on the binding and kinetic energies of Hartree–Fock orbitals from PySCF 2.15.1. Those are in def2-TZVP. The level with the largest share (98%) of the orbital that ωB97X-D3(BJ)'s ion lacks is moved to ωB97M-V's vertical ionisation energy, as is any that lies above that, and the others keep Hartree–Fock's energies, which are often too deep. The rates depend strongly on those levels, so they're rougher than the peak. It's the total over all the ions that a collision gives, but leaves out excitation followed by autoionisation. Orbitals of like energies are listed together. Atoms beyond Ne have that basis uncontracted, and SBKJC core potentials, after Huo and Kim (Chem. Phys. Lett. 319, 576). Ionisation from those cores is left out.", "on_G₀W₀'s_levels": "The same sum, on ωB97X-D3(BJ)'s orbitals in that basis, with their binding energies from PySCF's G₀W₀ (density-fitted, by analytic continuation), and with no level moved. Each estimates a band of the photoelectron spectrum, without spin–orbit coupling, though beyond about 20 eV a real band often breaks up into satellites. Levels that DFT puts deeper than 40 eV only keep DFT's energies, and are marked so. A level's make-up is Löwdin's, in the free atoms' orbitals.", "dipole_and_polarisability": "ωB97M-V without its VV10 term, in PySCF, with all electrons in x2c-TZVPPall and diffuse functions. The polarisability is the electronic part alone, from the dipole in small static fields."}, "checks_against_measurements": ["On 13 measured peak cross sections of main-group molecules (etchants, CO2 and halides of Si, Ga, Ge and Sn), BEB on Hartree–Fock's levels is off by a mean of 1.54 Å² (20.6%), and it misses the limits that were set beforehand (20% in values, 50% in their differences, and 85% of those with the right sign). Its mean signed error is -9.8%, and its largest is 3.71 Å². Its differences between related molecules are 38% off, and 10 of the 11 that are clearly not zero have the right sign. On those 13, BEB on G₀W₀'s levels is off by 22.7%, and misses the limits too. On 7 more (alcohols, oxides of nitrogen and C2H2), which are too few to judge, the two are off by 12.5% and 20.6%, or 16.1% and 19.5% with a rough value for SiMe4.", "The rates, and the cross sections away from the peak, aren't checked.", "On 240 measured photoelectron bands up to 20 eV, of 50 small closed-shell molecules with no metal (matched in order), G₀W₀ is off by a mean of 0.24 eV (1.6%) and at most 1.0 eV, which passes the limit of 3% that was set beforehand. On 58 measured first bands of closed shells, many with heavy atoms, G₀W₀ is off by a mean of 0.15 eV (1.3%) and at most 0.5 eV, which passes the limit of 3% that was set beforehand. Radicals' aren't checked.", "On 16 measured polarisabilities (of hydrides, halides, three metallocenes and OsO4), ωB97M-V is off by a mean of 0.31 Å³ (3.6%), which passes the limit of 6% that was set beforehand, as do its trends. It had no case like this one, so this counts as unchecked."], "vertical_ionisation_energy_eV": {"ωB97M-V": 8.75, "PBE0-D3(BJ)": 8.4, "r²SCAN-D4": 8.22, "B2GP-PLYP-D3(BJ)": 8.77, "CCSD(T)": 8.86}, "Hartree–Fock_orbitals_[binding_eV,kinetic_eV,electrons]": [[10.0, 38.4, 2, "moved to the ionisation energy"], [11.5, 29.4, 6], [12.5, 29.9, 2], [12.9, 33.8, 2], [14.3, 27.0, 10], [14.7, 25.7, 4], [15.1, 23.9, 8], [15.4, 23.4, 2], [15.8, 22.3, 2], [17.8, 28.6, 2], [18.0, 25.1, 2], [24.9, 33.0, 8], [26.0, 29.7, 4], [30.3, 45.1, 2], [304.6, 435.9, 12], [422.0, 601.8, 2]], "BEB_cross_section_Å²": {"10 eV": 0.205, "12 eV": 0.665, "15 eV": 2.57, "20 eV": 8.67, "30 eV": 17.3, "50 eV": 24.3, "70 eV": 25.7, "100 eV": 24.9, "200 eV": 19.4, "500 eV": 11.2, "1000 eV": 6.77}, "its_peak": {"eV": 72, "Å²": 25.7}, "BEB_rate_coefficient_for_Maxwellian_electrons_m³_per_s": {"kT = 2 eV": {"value": 4.9e-16, "with_the_methods'_highest_and_lowest_ionisation_energies": [4.7e-16, 6e-16]}, "kT = 3 eV": {"value": 4.3e-15, "with_the_methods'_highest_and_lowest_ionisation_energies": [4.2e-15, 4.7e-15]}, "kT = 5 eV": {"value": 3e-14, "with_the_methods'_highest_and_lowest_ionisation_energies": [3e-14, 3.2e-14]}, "kT = 10 eV": {"value": 1.7e-13, "with_the_methods'_highest_and_lowest_ionisation_energies": [1.7e-13, 1.7e-13]}}, "on_G₀W₀'s_levels": {"G₀W₀_levels_[binding_eV,kinetic_eV,electrons,make-up]": [[9.1, 40.0, 2, "60% N 2p, 30% C 2p"], [10.8, 30.2, 6, "67% C 2p"], [11.5, 29.8, 2, "44% C 2p, 25% N 2p"], [11.9, 34.7, 2, "37% C 2p, 36% N 2p"], [13.5, 27.8, 10, "56% C 2p, 37% H 1s"], [13.8, 26.3, 4, "59% C 2p, 34% H 1s"], [14.3, 24.2, 8, "58% C 2p, 34% H 1s"], [14.5, 23.6, 2, "57% C 2p, 29% H 1s"], [14.8, 22.4, 2, "57% C 2p, 25% H 1s"], [16.4, 24.9, 2, "33% N 2p, 31% C 2p"], [16.4, 28.6, 2, "45% N 2p"], [21.9, 33.8, 8, "51% C 2s, 37% H 1s"], [22.7, 32.0, 2, "47% C 2s, 34% H 1s"], [22.8, 28.6, 2, "48% C 2s, 32% H 1s"], [25.8, 44.7, 2, "57% N 2s"], [278.7, 435.5, 12, "99% C 1s", "DFT's"], [390.8, 601.3, 2, "100% N 1s", "DFT's"]], "BEB_cross_section_Å²": {"10 eV": 0.134, "12 eV": 0.917, "15 eV": 3.8, "20 eV": 10.8, "30 eV": 20.4, "50 eV": 27.6, "70 eV": 28.8, "100 eV": 27.6, "200 eV": 21.4, "500 eV": 12.3, "1000 eV": 7.36}, "its_peak": {"eV": 69, "Å²": 28.8}, "BEB_rate_coefficient_for_Maxwellian_electrons_m³_per_s": {"kT = 2 eV": 6.2e-16, "kT = 3 eV": 5.4e-15, "kT = 5 eV": 3.8e-14, "kT = 10 eV": 2e-13}, "agreement": "Its first level, at 9.07 eV, is 4% above ωB97M-V's vertical ionisation energy. Its peak is 12% above that on Hartree–Fock's levels, and its rate at kT = 3 eV is 28% above theirs."}, "in_ωB97M-V": {"dipole_moment_D": 0.48, "mean_polarisability_Å³": 19.7}, "atoms_in_ωB97X-D3(BJ)_Å": "Si 0.000 0.000 0.000; C 0.720 0.285 -1.706; H 1.154 -0.643 -2.114; H 1.516 1.046 -1.680; H -0.055 0.635 -2.406; C 1.370 -0.598 1.127; H 0.984 -0.828 2.133; H 1.832 -1.513 0.721; H 2.168 0.153 1.235; C -1.347 -1.294 -0.117; H -1.767 -1.525 0.875; H -0.955 -2.231 -0.546; H -2.171 -0.954 -0.765; C 1.617 3.253 0.444; Si 0.065 2.805 1.392; C -1.143 4.235 1.356; C 0.540 2.453 3.170; N -0.704 1.442 0.650; H 1.380 3.518 -0.599; H 2.339 2.421 0.425; H 2.119 4.115 0.911; H -0.709 5.127 1.836; H -2.070 3.986 1.899; H -1.414 4.503 0.323; H -0.346 2.190 3.769; H 1.017 3.332 3.635; H 1.249 1.613 3.233; H -1.710 1.501 0.580", "run_times": ["ωB97X-D3(BJ) relaxations of a neutral species, with its vibrations, and its single points in four functionals and with spin–orbit coupling, and its ions at that structure, its Hartree–Fock orbitals and its dipole in small fields, in PySCF (28 atoms): 1,912 s on 8 vCPUs (AMD EPYC).", "ωB97X-D3(BJ) single points of a neutral and its cation, with the neutral's Hartree–Fock orbitals and G0W0 levels, in PySCF (28 atoms): 278 s on 8 vCPUs (AMD EPYC)."]}